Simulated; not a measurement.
{"series": "Sc(acac)2* + H* → Sc(acac)* + Hacac* (Hacac is acetylacetone (enol), C5H8O2) (acac is acetylacetonate, C5H7O2), on the clean faces of conductors", "what_changes": "the face", "about": "These values are gathered from the members' own records, and the series may have further members that aren't given here. A pair of members is compared in the methods that have both. The methods disagree on it if two put it in opposite orders, each by more than any stated margin, and it's otherwise too close to tell if one is within that margin. Signs are counted likewise. A percentage is null where the mean size is within the margin. Agreement between methods doesn't show that they're right.", "quantities": [{"quantity": "the reaction's energy, in eV", "methods_and_checks": ["Plane-wave PAW DFT. rev-vdW-DF2 made the structures and vibrations, from starts that learned potentials proposed, and r²SCAN+rVV10, optB88-vdW and RPBE are single points on those structures. optB88-vdW is close kin to rev-vdW-DF2, so their agreement shows little, and RPBE has no dispersion, so it binds large fragments too weakly. A star marks what is adsorbed. Each fragment is alone in its cell on a clean face, where a film that grows is crowded and rough. Energies are electronic, with no zero-point energy unless they say so. Against 9 binding energies of H, O and small molecules on Ru, Rh and Ir, derived from measurements, the mean absolute error was 0.33 eV (29% of the mean size) in rev-vdW-DF2, 0.49 (43%) in r²SCAN+rVV10, 0.33 (29%) in optB88-vdW and 0.29 (25%) in RPBE. In rev-vdW-DF2, all of them were too strong. RPBE's error is mostly that of NH₃ and two alkanes, which it binds too weakly or not at all. In rev-vdW-DF2, 7 differences between them of over 0.2 eV (0.61 on average) were 25% off, and 100% had the right sign. So rev-vdW-DF2 missed our pass mark (0.2 eV and 25%, with differences under 50% off and 85% right in sign). Trends between faces are barely tested. No measured case had a halogen, a precursor or a large ligand, or was on Mo or a compound. In all 26 whole reactions that were checked against tabulated enthalpies (of metal halides, carbonyls and RuO₄), all four methods put the way from the gaseous precursor to the film too far uphill, by a mean 1.6 to 1.9 eV a molecule (47% to 57% of the mean size). Their spread doesn't show this error, and how it's shared among the steps is unknown."], "members": [{"member": "Al₃Sc(111)", "rev-vdW-DF2": 1.8, "r²SCAN+rVV10": 1.89, "optB88-vdW": 1.87, "RPBE": 0.9}, {"member": "ScSi(010)", "rev-vdW-DF2": 2.6, "r²SCAN+rVV10": 2.65, "optB88-vdW": 2.77, "RPBE": 2.48}], "agreement": {"margin": 0.05, "all methods but RPBE": {"on_each_member's_sign": {"agree": 2, "disagree": 0}, "on_each_pair's_order": {"agree": 1, "disagree": 0}}, "all methods": {"on_each_member's_sign": {"agree": 2, "disagree": 0}, "on_each_pair's_order": {"agree": 1, "disagree": 0}}, "r²SCAN+rVV10 against rev-vdW-DF2": {"on_each_member's_sign": {"agree": 2, "disagree": 0}, "on_each_pair's_order": {"agree": 1, "disagree": 0}, "mean_difference": 0.07, "mean_absolute_difference_as_percent_of_the_mean_size": 3.2, "mean_absolute_difference_in_changes_between_members_as_percent_of_their_mean_size": 5.0}, "optB88-vdW against rev-vdW-DF2": {"on_each_member's_sign": {"agree": 2, "disagree": 0}, "on_each_pair's_order": {"agree": 1, "disagree": 0}, "mean_difference": 0.12, "mean_absolute_difference_as_percent_of_the_mean_size": 5.5, "mean_absolute_difference_in_changes_between_members_as_percent_of_their_mean_size": 12.5}, "RPBE against rev-vdW-DF2": {"on_each_member's_sign": {"agree": 2, "disagree": 0}, "on_each_pair's_order": {"agree": 1, "disagree": 0}, "mean_difference": -0.51, "mean_absolute_difference_as_percent_of_the_mean_size": 23.2, "mean_absolute_difference_in_changes_between_members_as_percent_of_their_mean_size": 97.5}}}, {"quantity": "the barrier, as the rise from the reactants to the highest of them, the top and the products, in eV", "methods_and_checks": ["Plane-wave PAW DFT. rev-vdW-DF2 made the structures and vibrations, from starts that learned potentials proposed, and r²SCAN+rVV10, optB88-vdW and RPBE are single points on those structures. optB88-vdW is close kin to rev-vdW-DF2, so their agreement shows little, and RPBE has no dispersion, so it binds large fragments too weakly. A star marks what is adsorbed. Each fragment is alone in its cell on a clean face, where a film that grows is crowded and rough. Energies are electronic, with no zero-point energy unless they say so. Against 15 barriers of small molecules on Ru, Rh, Ir and NiAl, derived from measurements (three are those of functionals that match molecular beams, one of them RPBE), the mean absolute error was 0.41 eV (46% of the mean size) in rev-vdW-DF2, 0.50 (55%) in r²SCAN+rVV10, 0.35 (39%) in optB88-vdW and 0.16 (18%) in RPBE. On average rev-vdW-DF2 put the 7 from the gas 0.56 eV (77%) too low, the 5 splittings on the surface 0.29 eV (31%) too low and the 3 recombinations 0.28 eV (22%) too high. In rev-vdW-DF2, 29 differences between them of over 0.2 eV (0.87 on average) were 58% off, and 86% had the right sign. So rev-vdW-DF2 missed our pass mark (0.2 eV and 25%, with differences under 50% off and 85% right in sign). RPBE met it. Trends between faces are barely tested. No measured case had a halogen, a precursor or a large ligand, or was on Mo or a silicide. In all 26 whole reactions that were checked against tabulated enthalpies (of metal halides, carbonyls and RuO₄), all four methods put the way from the gaseous precursor to the film too far uphill, by a mean 1.6 to 1.9 eV a molecule (47% to 57% of the mean size). Their spread doesn't show this error, and how it's shared among the steps is unknown."], "members": [{"member": "Al₃Sc(111)", "note": "The saddle's mode hardly changes the reacting Sc–O or O–H distance, so it's mainly another motion, such as a turn, a slide or an approach to the slab. ", "r²SCAN+rVV10": 2.91, "optB88-vdW": 2.81, "RPBE": 1.68}, {"member": "ScSi(010)", "rev-vdW-DF2": 3.12, "r²SCAN+rVV10": 3.43, "optB88-vdW": 3.2, "RPBE": 3.47}]}]}